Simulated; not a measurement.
{"formula": "Ba2InBiSb", "space_group": "P2_1/m", "property": "relaxed structure and formation energy", "method": {"name": "r²SCAN+rVV10", "program": "dft"}, "notes": ["A learned potential took the relaxation's first steps, and DFT finished it. No distortion of lower symmetry was looked for, except any that an order of spins or orbitals brings, so the crystal may be unstable against one.", "The values with spin–orbit coupling rest on a further run, with no atom moved. All the others leave it out.", "The hull is built from a list of measured and predicted phases of these elements, in the same method. Most of those were relaxed by a learned potential and then loosely by DFT, which in a few left the potential's cell as it was.", "Without spin–orbit coupling, which lowers free atoms of Tl, Pb, Bi and Po, the cohesive energy is too high.", "The states at the Fermi level are averaged over about 0.1 eV.", "A label such as Ba1 counts that element's sites, in the structure's order.", "The formation energy is relative to bcc Ba, fcc In, rhombohedral Bi and rhombohedral Sb.", "Our list of phases has no other structure of this formula, so none was compared."], "structure": {"cell": {"a": 8.372, "b": 5.538, "c": 8.452, "beta": 91.54}, "sites": [["Ba", "2e", 0.0104, 0.25, 0.2546], ["Ba", "2e", 0.518, 0.25, 0.3116], ["In", "2e", 0.3308, 0.25, 0.9373], ["Bi", "2e", 0.7174, 0.25, 0.9154], ["Sb", "2e", 0.227, 0.25, 0.6116]], "relaxed_in": "r²SCAN+rVV10", "before_relaxation": {"source": "a calculated one from the Alexandria database", "space_group": "P2_1/m", "cell": {"a": 8.548, "b": 5.532, "c": 8.67, "beta": 91.48}, "sites": [["Ba", "2e", 0.0041, 0.25, 0.2597], ["Ba", "2e", 0.511, 0.25, 0.3036], ["In", "2e", 0.323, 0.25, 0.9317], ["Bi", "2e", 0.7233, 0.25, 0.9191], ["Sb", "2e", 0.2333, 0.25, 0.6064]]}}, "values": {"formation_energy_eV_per_atom": -0.946, "energy_above_hull_meV_per_atom": 55, "cohesive_energy_eV_per_atom": 3.43, "band_gap_eV": 0.0, "states_at_fermi_level_per_eV_per_atom": 0.18, "unenhanced_sommerfeld_coefficient_mJ_per_K2_per_mol_of_atoms": 0.42, "density_g_per_cm3": 6.11, "volume_Å3_per_atom": 39.18, "magnetic_order": "none", "formation_energy_with_spin_orbit_eV_per_atom": -0.94, "band_gap_with_spin_orbit_eV": 0.0, "states_at_fermi_level_with_spin_orbit_per_eV_per_atom": 0.2, "dimensions_of_bonding": 3, "is_polar": false, "nearest_neighbours_Å": {"In–Sb": 2.86, "In–Bi": 3.07, "Ba–Sb": 3.48, "Ba–In": 3.49}, "neighbours": {"Ba1": "3 Sb (1 at 3.48 and 2 at 3.61 Å), 3 Bi (1 at 3.72 and 2 at 3.89 Å), 3 In (1 at 3.84 and 2 at 4.27 Å) and 2 Ba at 4.16 and 4.26 Å", "Ba2": "3 In (1 at 3.49 and 2 at 3.72 Å), 3 Sb (2 at 3.55 and 1 at 3.56 Å), 3 Bi (1 at 3.78 and 2 at 3.88 Å) and 4 Ba (1 at 4.16, 2 at 4.24 and 1 at 4.26 Å)", "In": "1 Sb at 2.86 Å, 3 Bi (2 at 3.07 and 1 at 3.25 Å) and 4 Ba (1 at 3.49, 2 at 3.72 and 1 at 3.84 Å)", "Bi": "3 In (2 at 3.07 and 1 at 3.25 Å) and 6 Ba at 3.72 to 3.89 Å", "Sb": "1 In at 2.86 Å and 6 Ba at 3.48 to 3.61 Å"}, "lowest_mixture_of_other_formulas": [{"formula": "Ba3InBi3", "space_group": "Pnma", "share_of_atoms": 0.467, "formation_energy_eV_per_atom": -0.997, "structure_is_by_analogy": true}, {"formula": "Ba5In4Sb6", "space_group": "Pmmn", "share_of_atoms": 0.342, "formation_energy_eV_per_atom": -0.953, "structure_is_from": "the Materials Project"}, {"formula": "Ba11InSb9", "space_group": "Iba2", "share_of_atoms": 0.147, "formation_energy_eV_per_atom": -1.273, "structure_is_by_analogy": true}, {"formula": "BaIn4", "space_group": "I4/mmm", "share_of_atoms": 0.044, "formation_energy_eV_per_atom": -0.516, "structure_is_from": "the Materials Project"}], "energy_above_that_mixture_meV_per_atom": 55}, "notes_on_the_results": {"notes": ["No moments survive from a start with parallel spins."], "on_the_method": {"known_error": "On compounds with a large volume per atom in our tests, it missed measured formation enthalpies by 0.06 eV per atom and volumes by 1.7% on average. Its competing phases and elements may have used any of our builds. Put on one zero, their energies agreed within 0.13 meV per atom in nine of ten, but about one magnetic run in fifty ended in another state."}}, "run_times": {"relaxation_and_ground_state": ["The learned potential PET-MAD, first guess at the structure, which DFT may not use (10 atoms): 11 s on 4 vCPUs (AMD EPYC).", "r²SCAN+rVV10 single point, 2 runs (10 atoms): 17 s (90 k-points, light settings) and 22 s (24 k-points, spin-polarised) on 4 vCPUs (AMD EPYC).", "r²SCAN+rVV10 single point (10 atoms, 90 k-points, spin-polarised, light settings): 10 s on 16 vCPUs (AMD EPYC).", "r²SCAN+rVV10 relaxation, 2 runs (10 atoms, 7 steps): 22 s (120 k-points) and 37 s (216 k-points) on 16 vCPUs (AMD EPYC).", "r²SCAN+rVV10 single point with band energies (10 atoms, 128 k-points, bands at 154 k-points): 19 s on 16 vCPUs (AMD EPYC).", "r²SCAN+rVV10 single point with density of states (10 atoms, 54 k-points, 432-point k-mesh for the density of states): 9 s on 16 vCPUs (AMD EPYC).", "r²SCAN+rVV10+SOC single point with density of states (10 atoms, 54 k-points, 432-point k-mesh for the density of states): 50 s on 16 vCPUs (AMD EPYC).", "Together these used 43 vCPU-minutes."]}}